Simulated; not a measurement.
{"material": "NbN on AlN(000-1)", "family": "contacts to nitride semiconductors", "design": {"semiconductor": "AlN", "face": "(000-1)", "contact": "NbN"}, "name": "NbN on AlN(000-1)", "semiconductor": "AlN", "semiconductor_face": "(000-1)", "contact": "NbN", "contact_structure": "rock salt", "contact_space_group": "Fm-3m", "spin": "none, so any magnetic order is left out", "terminating_element": null, "segregated_element": null, "method": "Periodic cells of alternating semiconductor and contact, each with two interfaces and its own orientation of the contact, which takes the strain. The learned potential PET-MAD chose each cell's endings and arrangement. Our DFT code then relaxed all but the semiconductor's middle in r²SCAN (PAW, 480 eV). A barrier joins r²SCAN's Fermi level to the bulk's HSE06 band edges through the electrostatic potential in that middle, with spin–orbit coupling in the valence edge. It is the named face's, and the interface energy is the mean of that face's and the opposite one's. The interface energy is against the bulk semiconductor and a bulk supercell of the strained contact that is free to distort, at the chemical potentials given, which are in the middle of any range that is left free, and against the pure element for any added atoms. That supercell has the area in which the cell was searched, and is at least 8 Å thick. The interface energy with no reservoir has each cell at the potentials that favour it least, of those that the two crystals allow. A relaxation has settled once its forces are under 0.12 eV/Å and the next step promises under 0.03 eV, or once they are under 0.35 eV/Å and two steps have gained under 0.03 eV.", "check_against_measurements": {"summary": "This method failed its comparison with measurements on such contacts. Against published electron barriers of 13 contacts on GaN and AlN, it was 1.16 eV off (root mean square), though studies of n-type and p-type layers differ by more than that among themselves. Within one study, the difference between two contacts was 1.00 eV off, which is worse than the 0.42 eV of predicting none. AlGaN₂, BN, most compounds and interface energies are unchecked. That comparison came before the search was made to favour stoichiometric faces, and a rerun of most of its cases was still worse than predicting none. The calculated gaps of GaN and AlN are 3.15 and 5.61 eV, against a measured 3.43 (Liu et al., MRS Proceedings) and 6.02 (Physical Review B 82, 075208, 2010). So these values are this method's, and aren't known to be a real contact's.", "properties": {}}, "notes": ["with one cell, the barrier is that of the arrangement found, and another search could give a different one", "on this polar face the barrier is rough, as the potential's slope in the semiconductor's middle is followed in a straight line to the face", "every interface is clean and at 0 K; the search lets the outer 3 to 4 Å of each crystal mix, which for a reactive metal can take up most or all of the contact, as that may be only 11 Å thick", "the search is short and can miss the lowest arrangement, and the barriers have no image lowering or band bending", "the k-mesh is shifted to leave out the zone's centre, so states at a band's very edge aren't sampled; a negative barrier means that the Fermi level lies in the band, and its size is rough", "VASP supplied the band edges' small steps from the k-mesh to the true extrema, and the spin–orbit shift", "the search could add or remove outer atoms, so the element that meets the contact needn't be the one that usually ends this face"], "electron_barrier_eV": 1.33, "hole_barrier_eV": 4.28, "hse06_band_gap_eV": 5.61, "interface_energy_J_per_m2": 0.59, "interface_energy_with_no_reservoir_J_per_m2": 0.94, "values_are": "means over the cells", "cells_without_a_result": 0, "barrier_standard_error_eV": 0.27, "barrier_standard_error_is": "from the 0.27 eV by which such a contact's cells usually scatter", "chemical_potentials_against_the_elements_eV": {"Al": -2.16, "N": -1.11, "Nb": -1.11}, "cells": [{"contact_face": "(111)", "contact_strains_percent": [-0.4, -0.4], "area_angstrom2": 25.1, "formula": "Al27N45Nb17", "electron_barrier_eV": 1.33, "hole_barrier_eV": 4.28, "interface_energy_J_per_m2": 0.59, "rough_electron_barrier_at_the_opposite_face_eV": 3.2, "k_mesh": [6, 6, 1], "largest_force_eV_per_angstrom": 0.22, "relaxation_settled": true, "thickest_mixed_layer_angstrom": 0.0, "contact_atoms": 32, "contact_atoms_over_3.6_angstrom_from_the_semiconductors": 20, "structure_from_the_learned_potential": {"lattice_angstrom": [[4.659, 2.69, 0.0], [-4.659, 2.69, 0.0], [1.535, 0.984, 37.805]], "species": ["Nb", "Nb", "Nb", "N", "N", "N", "Nb", "Nb", "Nb", "N", "N", "N", "Al", "Al", "Al", "N", "N", "N", "Al", "Al", "Al", "N", "N", "N", "Al", "Al", "Al", "N", "N", "N", "Al", "Al", "Al", "N", "N", "N", "Al", "Al", "Al", "N", "N", "N", "Al", "Al", "Al", "N", "N", "N", "Al", "Al", "Al", "N", "N", "N", "Al", "Al", "Al", "N", "N", "N", "Al", "Al", "Al", "N", "N", "N", "Nb", "Nb", "N", "N", "N", "Nb", "Nb", "Nb", "N", "N", "N", "Nb", "Nb", "Nb", "N", "N", "N", "Nb", "Nb", "Nb", "N", "N", "N"], "cartesian_positions_angstrom": [[-1.437, 2.599, -15.737], [1.432, 2.646, -15.735], [0.014, 0.133, -15.702], [-0.062, 3.685, -14.524], [-2.975, 3.59, -14.532], [3.041, 3.485, -14.514], [0.005, 1.799, -13.349], [1.554, 4.478, -13.298], [-1.54, 4.486, -13.07], [-1.557, 2.692, -12.144], [0.003, 5.376, -12.141], [1.562, 2.69, -12.142], [-1.553, 2.682, -10.231], [0.006, 0.005, -10.227], [1.546, 2.693, -10.23], [1.555, 0.898, -9.663], [-0.003, 3.587, -9.665], [-1.554, 0.894, -9.664], [-0.001, 3.587, -7.754], [1.553, 0.896, -7.753], [-1.554, 0.897, -7.754], [1.552, 2.689, -7.173], [-1.553, 2.69, -7.173], [-0.001, 0.0, -7.174], [-1.552, 2.689, -5.267], [0.0, 0.001, -5.267], [1.553, 2.689, -5.267], [1.554, 0.896, -4.683], [-1.554, 0.896, -4.683], [0.0, 3.587, -4.683], [1.553, 0.897, -2.781], [-1.553, 0.897, -2.781], [0.0, 3.586, -2.781], [-1.553, 2.69, -2.193], [0.0, 0.0, -2.193], [1.553, 2.69, -2.193], [-1.553, 2.69, -0.294], [0.0, 0.0, -0.294], [1.553, 2.69, -0.294], [1.553, 0.897, 0.294], [-1.553, 0.897, 0.294], [0.0, 3.586, 0.294], [1.553, 0.897, 2.193], [-1.553, 0.897, 2.193], [0.0, 3.586, 2.193], [-1.553, 2.69, 2.781], [0.0, 0.0, 2.781], [1.553, 2.69, 2.781], [-1.551, 2.689, 4.666], [0.001, 0.001, 4.666], [1.553, 2.689, 4.666], [1.556, 0.895, 5.287], [-1.555, 0.895, 5.287], [0.0, 3.589, 5.287], [-3.102, 3.583, 7.162], [0.0, 3.592, 7.162], [3.1, 3.584, 7.162], [1.541, 2.681, 7.793], [-1.54, 2.683, 7.793], [-0.001, 0.015, 7.794], [1.501, 2.659, 9.652], [-1.499, 2.66, 9.653], [-0.0, 0.062, 9.654], [3.043, 3.552, 10.342], [0.002, 3.656, 10.342], [-3.044, 3.55, 10.343], [1.553, 4.481, 11.962], [3.104, 1.79, 11.982], [-0.042, 0.079, 13.006], [1.5, 2.621, 13.013], [-1.479, 2.679, 13.034], [-3.164, 3.521, 14.197], [0.077, 3.592, 14.212], [-1.592, 0.956, 14.212], [-1.561, 4.446, 15.441], [-0.008, 1.812, 15.628], [1.57, 4.504, 15.652], [-1.551, 2.83, 16.99], [-0.132, 5.306, 16.876], [1.701, 2.626, 16.893], [3.115, 3.633, 18.15], [0.184, 3.622, 18.151], [-3.29, 3.621, 18.156], [-1.545, 4.436, 19.312], [-0.131, 1.941, 19.44], [1.69, 4.622, 19.435], [-1.568, 2.821, 20.854], [-0.01, 5.445, 20.715], [1.572, 2.738, 20.584]]}, "structure_relaxed_in_r2scan": {"lattice_angstrom": [[4.659, 2.69, 0.0], [-4.659, 2.69, 0.0], [1.574, 1.102, 37.804]], "species": ["Nb", "Nb", "Nb", "N", "N", "N", "Nb", "Nb", "Nb", "N", "N", "N", "Al", "Al", "Al", "N", "N", "N", "Al", "Al", "Al", "N", "N", "N", "Al", "Al", "Al", "N", "N", "N", "Al", "Al", "Al", "N", "N", "N", "Al", "Al", "Al", "N", "N", "N", "Al", "Al", "Al", "N", "N", "N", "Al", "Al", "Al", "N", "N", "N", "Al", "Al", "Al", "N", "N", "N", "Al", "Al", "Al", "N", "N", "N", "Nb", "Nb", "N", "N", "N", "Nb", "Nb", "Nb", "N", "N", "N", "Nb", "Nb", "Nb", "N", "N", "N", "Nb", "Nb", "Nb", "N", "N", "N"], "cartesian_positions_angstrom": [[-1.407, 2.621, -15.751], [1.393, 2.625, -15.858], [-0.035, 0.102, -15.675], [0.031, 3.662, -14.499], [-3.0, 3.572, -14.552], [2.981, 3.511, -14.539], [0.003, 1.794, -13.379], [1.596, 4.453, -13.241], [-1.534, 4.498, -13.186], [-1.576, 2.713, -12.138], [-0.0, 5.352, -12.148], [1.583, 2.693, -12.122], [-1.55, 2.69, -10.252], [0.002, 0.001, -10.259], [1.552, 2.685, -10.246], [1.553, 0.892, -9.658], [0.001, 3.587, -9.66], [-1.551, 0.897, -9.662], [-0.001, 3.587, -7.767], [1.555, 0.896, -7.766], [-1.55, 0.895, -7.768], [1.553, 2.691, -7.168], [-1.552, 2.687, -7.166], [0.003, -0.001, -7.164], [-1.554, 2.69, -5.274], [0.0, -0.002, -5.273], [1.555, 2.69, -5.274], [1.552, 0.897, -4.674], [-1.551, 0.898, -4.673], [0.001, 3.584, -4.673], [1.553, 0.897, -2.781], [-1.553, 0.897, -2.781], [0.0, 3.586, -2.781], [-1.553, 2.69, -2.193], [0.0, 0.0, -2.193], [1.553, 2.69, -2.193], [-1.553, 2.69, -0.294], [0.0, 0.0, -0.294], [1.553, 2.69, -0.294], [1.553, 0.897, 0.294], [-1.553, 0.897, 0.294], [0.0, 3.586, 0.294], [1.553, 0.897, 2.193], [-1.553, 0.897, 2.193], [0.0, 3.586, 2.193], [-1.553, 2.69, 2.781], [0.0, 0.0, 2.781], [1.553, 2.69, 2.781], [-1.552, 2.693, 4.674], [-0.001, 0.001, 4.674], [1.554, 2.69, 4.674], [1.553, 0.896, 5.275], [-1.554, 0.899, 5.274], [0.003, 3.589, 5.275], [-3.1, 3.588, 7.168], [-0.0, 3.592, 7.168], [3.104, 3.585, 7.167], [1.545, 2.689, 7.766], [-1.543, 2.684, 7.766], [0.002, 0.014, 7.765], [1.5, 2.662, 9.659], [-1.498, 2.667, 9.658], [0.006, 0.064, 9.657], [3.044, 3.554, 10.292], [0.001, 3.665, 10.282], [-3.04, 3.552, 10.282], [1.575, 4.469, 11.982], [3.113, 1.832, 12.012], [-0.052, 0.07, 12.98], [1.491, 2.615, 12.997], [-1.494, 2.737, 13.012], [-3.189, 3.52, 14.172], [0.092, 3.599, 14.239], [-1.627, 0.981, 14.227], [-1.549, 4.491, 15.401], [-0.002, 1.813, 15.608], [1.588, 4.522, 15.65], [-1.546, 2.892, 16.918], [-0.117, 5.278, 16.869], [1.715, 2.602, 16.853], [3.114, 3.66, 18.103], [0.178, 3.627, 18.152], [-3.247, 3.634, 18.181], [-1.529, 4.464, 19.367], [-0.163, 1.961, 19.44], [1.703, 4.63, 19.479], [-1.541, 2.919, 20.885], [0.018, 5.51, 20.713], [1.547, 2.739, 20.577]]}}], "notes_on_the_results": {"notes": ["at this strain the contact's ideal crystal is unstable, and distorts in the cell as it does in the bulk; the interface energy is rough, since a thin film needn't distort just as that bulk does, and each 0.03 eV an atom between them is worth about 0.3 J/m², or 52% of the interface energy", "the search could add or remove atoms at the chemical potentials given, as if from a reservoir, and the interface energy includes what that gained; had the two crystals been their only source, with pure elements left over, the same cells would give 0.94 J/m², or less if those elements reacted in turn"]}, "run_times": ["structure search with the learned potential PET-MAD, 2 runs (89 to 191 atoms): 537 to 1,004 s each on 16 vCPUs (AMD EPYC).", "r²SCAN relaxation in our DFT code (89 atoms): 248 s on 16 vCPUs (AMD EPYC).", "r²SCAN single point in our DFT code (89 atoms): 187 s on 16 vCPUs (AMD EPYC).", "relaxation of the strained bulk contact with the learned potential PET-MAD (2 atoms): 19 s on 4 vCPUs (AMD EPYC).", "relaxations of a shaken bulk supercell with the learned potential PET-MAD (24 atoms): 33 s on 16 vCPUs (AMD EPYC).", "r²SCAN relaxation of a bulk supercell of the contact in our DFT code (24 atoms): 134 s on 16 vCPUs (Intel Xeon).", "r²SCAN single point of a bulk supercell of the contact in our DFT code, 2 runs (24 atoms): 29 to 75 s each on 16 vCPUs (Intel Xeon).", "r²SCAN single points of the bulk references in our DFT code (2 atoms): 8 s on 16 vCPUs (Intel Xeon)."]}